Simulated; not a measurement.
{"material": "Fm-3m Au(111) on Fd-3m HfW₂(111)", "family": "joints between two conductors", "design": {"substrate": "HfW2", "film": "Au", "fit": 1}, "method": "One abrupt interface between two stoichiometric slabs in vacuum, at 0 K, with the film strained to the substrate. Indices are on the axes of each space group's standard setting. Each crystal was relaxed beforehand in r²SCAN+rVV10 in VASP. The learned potential PET-MAD ranked its faces and endings, and with D3 chose the arrangement, and but for magnetic metals and some other magnets set the film's thinning and inner displacements and each slab's far face, which DFT holds as they are. r²SCAN+rVV10 in our DFT code (PAW, 480 eV, dipole correction) relaxed up to 6 Å on each side of the interface, and the same atoms of each slab alone, for up to three pairs of endings. The values are those of the pair with the highest work of separation less the cost of its two cuts, which is the potential's less what the bare slabs gain in DFT.", "check_against_measurements": {"summary": "The works were compared with published values for 30 pairs. The 6 pairs of solid elements, whose values rest on estimated surface energies, were 0.27 J/m² off (root mean square), but the 24 of a metal on a carbide, nitride or boride, mostly measured as liquid drops and then raised by 28% (the median by which the solid metals' calculated surface energies exceed their liquids' measured surface tensions), were 1.3 J/m² too high on average, and their differences hardly beat predicting none (1.15 against 1.26 J/m²). The work functions of 41 faces, nearly all of elements, were 0.31 eV off, and 0.11 eV too low on average. Works between other compounds, and the distance, are unchecked. About a fifth of the library was added after this comparison: most of its magnets, ordered alloys and semimetals, every crystal of over 24 atoms, and those with Pr, Nd or a noble gas.", "properties": {"work of separation": {"bar": "missed, with an error in a change of 1.18 J/m², against a bar of 0.45 and 1.44 for predicting no change", "least_change_taken_as_resolved": "1.45 J/m²"}, "contact potential": {"bar": "missed, with an error in a change of 0.41 eV, against a bar of 0.30 and 0.82 for predicting no change", "least_change_taken_as_resolved": "0.45 eV"}}}, "warnings": ["Nothing tests how far the two crystals would react in time, or whether this interface could be grown. Other faces, endings or oxygen contents can give very different values."], "caution": "Some of these results are doubtful; see the notes after them.", "substrate": {"formula": "HfW2", "space_group": "Fd-3m", "lattice_lengths_A": [7.558, 7.558, 7.558], "face": "(111)", "cells_in_the_ending": 1, "outer_planes_before_relaxing": "W₃, Hf at 1.6 Å, W at 2.2 Å, Hf at 2.7 Å", "on_the_relaxed_bare_face": "each element's outermost atom lies at a depth of 0.0 Å for W and 1.5 Å for Hf", "bare_work_function_eV": 5.12}, "film": {"formula": "Au", "space_group": "Fm-3m", "lattice_lengths_A": [4.112, 4.112, 4.112], "face": "(111)", "cells_in_the_ending": 1, "outer_planes_before_relaxing": "Au, Au at 2.4 Å", "note": "The lattice lengths are the unstrained crystal's, and the bare levels the strained film's.", "bare_work_function_eV": 5.21}, "fit": "13 cells of Au(111) on 4 of HfW₂(111), with [4-1-3] along [10-1], in 98.9 Å² and 137 atoms; the film is strained by +2.0% and +2.0% in the plane and −2.6% along its normal", "values": {"work_of_separation_J_per_m2": 4.4, "shortest_distance_across_A": 2.68, "contact_potential_eV": 0.09}, "standard_errors": {"work_of_separation_J_per_m2": 0.17, "contact_potential_eV": 0.69, "shortest_distance_across_A": 0.02}, "definitions": {"work_of_separation_J_per_m2": "The energy to part the interface into two relaxed slabs, with the film still strained.", "shortest_distance_across_A": "The shortest distance between an atom of the substrate and one of the film.", "contact_potential_eV": "The film's work function less the substrate's, on the bare faces that join.", "standard_errors": "Rough allowances for tied endings, a field in a slab, charge in r²SCAN's bands or a semimetal's gap on the k-mesh. They aren't statistical, and leave out the method's own error."}, "search": ["the learned potential PET-MAD, with D3's dispersion, relaxed 48 placings of 3 pairs of endings, and has a work of separation of 4.04 J/m² for this one", "HfW₂ ends, before relaxing and in one cell of its face, in W₃, Hf at 1.6 Å, W at 2.2 Å, Hf at 2.7 Å"], "other_endings": ["in the same DFT with HfW₂ ending in Hf, W at 0.5 Å, Hf at 1.1 Å, W₃ at 2.7 Å, which ranks 0.33 J/m² behind: contact potential +1.46 eV and work of separation 4.05 J/m², with a bare work function of 3.74 eV for HfW₂ and Au–W nearest across (its joined cell's furthest atom, of Au, moved 1.33 Å; less sure, for a rearranged joined cell)", "in the same DFT with HfW₂ ending in Hf, W₃ at 1.6 Å, which ranks 0.94 J/m² behind: contact potential +2.23 eV and work of separation 3.77 J/m², with a bare work function of 2.98 eV for HfW₂ and Au–W nearest across (its joined cell's furthest atom, of Au, moved 2.71 Å; less sure, for a rearranged joined cell)", "another pair of endings ties with the first, in this ranking or in the potential's alone, so its values could have come first"], "bonding": "shortest distance across 2.68 Å (Au–W, the film's atom first); contacts within 1.17 times their covalent radii and 0.7 Å of both atoms' shortest: Au–W 47.5 per nm² at 2.68–2.99 Å, Au–Hf 4.0 per nm² at 2.76–2.84 Å", "structure": {"cell_A": [[10.689, 0.0, 0.0], [-5.344, 9.257, 0.0], [0.0, 0.0, 36.0]], "symbols": "Hf W Hf W W W Hf W Hf W W W Hf W Hf W W W Hf W Hf W W W Hf W Hf W W W Hf W Hf W W W Hf W Hf W W W Hf W Hf W W W Hf W Hf W W W Hf W Hf W W W Hf W Hf W W W Hf W Hf W W W Au Au Au Au Au Au Au Au Au Au Au Au Au Au Au Au Au Au Au Au Au Au Au Au Au Au Au Au Au Au Au Au Au Au Au Au Au Au Au Au Au Au Au Au Au Au Au Au Au Au Au Au Au Au Au Au Au Au Au Au Au Au Au Au Au", "substrate_atoms": 72, "positions_from_the_learned_potential_A": [[2.68, 1.55, 6.52], [0.01, 0.0, 6.94], [0.01, 3.09, 7.44], [4.01, 0.77, 9.06], [1.34, 0.77, 9.05], [2.68, 3.08, 9.06], [0.0, 3.09, 10.69], [2.67, 1.54, 11.23], [0.0, 0.0, 11.79], [1.33, 2.31, 13.43], [-1.33, 2.32, 13.43], [2.67, 0.0, 13.43], [5.35, 9.25, 15.07], [-0.01, 3.09, 15.65], [2.65, 1.55, 16.13], [-1.34, 3.89, 17.87], [1.31, 3.91, 17.87], [-0.01, 1.48, 17.72], [0.01, 6.18, 6.52], [-2.66, 4.63, 6.94], [-2.66, 7.72, 7.44], [1.34, 5.4, 9.06], [-1.33, 5.4, 9.05], [0.01, 7.71, 9.06], [-2.67, 7.71, 10.69], [0.0, 6.17, 11.23], [8.02, 4.63, 11.79], [-1.34, 6.94, 13.42], [-4.01, 6.94, 13.43], [-0.0, 4.62, 13.44], [-2.67, 4.63, 15.08], [-2.67, 7.71, 15.61], [-0.01, 6.18, 16.09], [-4.02, 8.46, 17.81], [-1.33, 8.57, 17.73], [-2.67, 6.13, 17.8], [8.02, 1.55, 6.52], [5.36, 0.0, 6.94], [5.36, 3.09, 7.44], [9.36, 0.77, 9.06], [6.68, 0.77, 9.05], [8.02, 3.08, 9.06], [5.35, 3.09, 10.69], [8.02, 1.54, 11.23], [5.34, -0.0, 11.79], [6.69, 2.32, 13.42], [4.0, 2.31, 13.42], [8.02, 0.0, 13.43], [5.34, 0.01, 15.04], [5.34, 3.1, 15.59], [8.03, 1.55, 16.12], [3.93, 3.83, 17.75], [6.71, 3.83, 17.75], [5.33, 1.54, 17.77], [5.35, 6.18, 6.52], [2.68, 4.63, 6.94], [2.68, 7.72, 7.44], [6.68, 5.4, 9.06], [4.01, 5.4, 9.05], [5.35, 7.71, 9.06], [2.68, 7.71, 10.69], [5.35, 6.17, 11.23], [2.67, 4.63, 11.79], [4.01, 6.94, 13.42], [1.33, 6.94, 13.42], [5.34, 4.63, 13.42], [2.66, 4.63, 15.07], [2.68, 7.72, 15.6], [5.35, 6.17, 16.1], [1.34, 8.56, 17.72], [4.05, 8.48, 17.81], [2.66, 6.14, 17.72], [-0.74, 7.96, 29.48], [4.19, 0.37, 27.12], [-2.39, 8.44, 24.82], [-0.77, 7.93, 22.44], [5.41, 0.05, 20.14], [-3.62, 7.25, 29.48], [-4.03, 8.91, 27.12], [5.42, 7.73, 24.82], [-3.71, 7.22, 22.5], [5.43, 8.24, 20.28], [-1.56, 5.11, 29.48], [-1.98, 6.78, 27.12], [-3.21, 5.59, 24.82], [-1.56, 5.16, 22.54], [-2.46, 7.79, 20.11], [4.19, 6.54, 29.48], [3.78, 8.2, 27.12], [2.54, 7.01, 24.82], [4.15, 6.48, 22.3], [2.59, 7.68, 20.05], [6.25, 4.4, 29.48], [5.84, 6.06, 27.12], [4.6, 4.88, 24.82], [6.22, 4.43, 22.45], [5.33, 5.94, 18.93], [8.3, 2.27, 29.48], [7.89, 3.93, 27.12], [6.65, 2.74, 24.82], [8.29, 2.33, 22.3], [7.83, 4.56, 20.17], [1.31, 5.83, 29.48], [0.9, 7.49, 27.12], [-0.34, 6.3, 24.82], [1.33, 5.9, 22.39], [0.0, 6.46, 18.88], [3.37, 3.69, 29.48], [2.96, 5.35, 27.12], [1.72, 4.17, 24.82], [3.45, 3.56, 22.48], [2.8, 4.75, 20.14], [5.42, 1.55, 29.48], [5.01, 3.22, 27.12], [3.78, 2.03, 24.82], [5.46, 1.54, 22.47], [5.26, 3.06, 20.11], [2.14, 8.68, 29.48], [7.07, 1.08, 27.12], [0.49, 9.15, 24.82], [2.08, 8.75, 22.48], [7.94, 1.54, 19.04], [0.49, 2.98, 29.48], [0.08, 4.64, 27.12], [-1.16, 3.45, 24.82], [0.67, 2.92, 22.62], [-0.0, 4.31, 20.38], [2.55, 0.84, 29.48], [2.14, 2.5, 27.12], [0.9, 1.32, 24.82], [2.58, 0.75, 22.26], [2.63, 1.56, 19.07], [10.36, 0.13, 29.48], [-0.74, 1.79, 27.12], [8.71, 0.61, 24.82], [10.27, 0.13, 22.65], [-0.26, 1.66, 20.36]], "relaxed_positions_A": [[2.68, 1.55, 6.52], [0.01, 0.0, 6.94], [0.01, 3.09, 7.44], [4.01, 0.77, 9.06], [1.34, 0.77, 9.05], [2.68, 3.08, 9.06], [0.0, 3.09, 10.69], [2.67, 1.54, 11.23], [0.0, 0.0, 11.79], [1.34, 2.31, 13.43], [-1.33, 2.32, 13.43], [2.67, -0.0, 13.42], [5.35, 9.25, 15.07], [0.0, 3.09, 15.64], [2.67, 1.55, 16.12], [-1.33, 3.88, 17.89], [1.34, 3.88, 17.88], [0.01, 1.51, 17.81], [0.01, 6.18, 6.52], [-2.66, 4.63, 6.94], [-2.66, 7.72, 7.44], [1.34, 5.4, 9.06], [-1.33, 5.4, 9.05], [0.01, 7.71, 9.06], [-2.67, 7.71, 10.69], [0.0, 6.17, 11.23], [8.02, 4.63, 11.79], [-1.33, 6.94, 13.42], [-4.0, 6.94, 13.42], [0.0, 4.63, 13.43], [-2.66, 4.63, 15.08], [-2.67, 7.71, 15.62], [0.0, 6.17, 16.08], [-4.02, 8.48, 17.83], [-1.3, 8.55, 17.77], [-2.66, 6.15, 17.83], [8.02, 1.55, 6.52], [5.36, 0.0, 6.94], [5.36, 3.09, 7.44], [9.36, 0.77, 9.06], [6.68, 0.77, 9.05], [8.02, 3.08, 9.06], [5.35, 3.09, 10.69], [8.02, 1.54, 11.23], [5.34, 0.0, 11.79], [6.69, 2.31, 13.42], [4.01, 2.32, 13.42], [8.02, 0.0, 13.42], [5.35, 0.01, 15.05], [5.35, 3.08, 15.59], [8.03, 1.55, 16.1], [3.97, 3.83, 17.78], [6.7, 3.83, 17.79], [5.34, 1.53, 17.81], [5.35, 6.18, 6.52], [2.68, 4.63, 6.94], [2.68, 7.72, 7.44], [6.68, 5.4, 9.06], [4.01, 5.4, 9.05], [5.35, 7.71, 9.06], [2.68, 7.71, 10.69], [5.35, 6.17, 11.23], [2.67, 4.63, 11.79], [4.02, 6.94, 13.42], [1.34, 6.94, 13.41], [5.35, 4.63, 13.41], [2.67, 4.63, 15.07], [2.69, 7.72, 15.6], [5.36, 6.16, 16.08], [1.34, 8.53, 17.75], [4.05, 8.49, 17.85], [2.68, 6.15, 17.76], [-0.75, 7.92, 29.47], [4.18, 0.32, 27.12], [-2.4, 8.39, 24.82], [-0.78, 7.88, 22.45], [5.51, 0.01, 20.18], [-3.63, 7.21, 29.47], [-4.04, 8.87, 27.12], [5.41, 7.68, 24.82], [-3.71, 7.17, 22.51], [5.43, 8.22, 20.31], [-1.57, 5.07, 29.47], [-1.99, 6.73, 27.12], [-3.22, 5.55, 24.82], [-1.54, 5.11, 22.56], [-2.44, 7.81, 20.14], [4.18, 6.49, 29.47], [3.77, 8.15, 27.12], [2.53, 6.97, 24.82], [4.12, 6.46, 22.33], [2.59, 7.65, 20.1], [6.24, 4.36, 29.47], [5.83, 6.02, 27.12], [4.59, 4.83, 24.82], [6.2, 4.42, 22.47], [5.35, 6.0, 18.84], [8.29, 2.22, 29.47], [7.88, 3.88, 27.12], [6.64, 2.7, 24.82], [8.23, 2.33, 22.39], [7.81, 4.64, 20.2], [1.3, 5.78, 29.47], [0.89, 7.44, 27.12], [-0.35, 6.26, 24.82], [1.32, 5.86, 22.4], [0.01, 6.37, 18.83], [3.36, 3.65, 29.47], [2.95, 5.31, 27.12], [1.71, 4.12, 24.82], [3.43, 3.52, 22.51], [2.86, 4.76, 20.17], [5.42, 1.51, 29.47], [5.0, 3.17, 27.12], [3.77, 1.98, 24.82], [5.42, 1.51, 22.51], [5.24, 3.05, 20.16], [2.13, 8.63, 29.47], [7.06, 1.03, 27.12], [0.48, 9.11, 24.82], [2.06, 8.73, 22.52], [7.94, 1.53, 18.89], [0.48, 2.93, 29.47], [0.07, 4.59, 27.12], [-1.17, 3.41, 24.82], [0.68, 2.85, 22.62], [0.05, 4.25, 20.39], [2.54, 0.8, 29.47], [2.13, 2.46, 27.12], [0.89, 1.27, 24.82], [2.57, 0.68, 22.25], [2.66, 1.55, 18.95], [10.35, 0.09, 29.47], [-0.75, 1.75, 27.12], [8.7, 0.56, 24.82], [10.28, 0.09, 22.68], [-0.49, 1.64, 20.44]], "largest_force_eV_per_A": 0.064}, "notes_on_the_results": {"warnings": ["The joined cell has rearranged, moving an atom of Au in Au by 1.9 Å, and another search could end elsewhere."]}, "run_times": ["structure search with the learned potential PET-MAD and D3 (137 atoms): 386 s on 16 vCPUs (AMD EPYC).", "r²SCAN+rVV10 relaxation of a slab in our DFT code, 7 runs (65 to 137 atoms): 56 to 716 s each on 16 vCPUs (AMD EPYC, Intel Xeon).", "r²SCAN+rVV10 single point of a slab in our DFT code, 3 runs (137 atoms): 248 to 352 s each on 60 vCPUs (AMD EPYC, Intel Xeon).", "r²SCAN+rVV10 single point of a slab in our DFT code, 4 runs (65 to 72 atoms): 48 to 132 s each on 16 vCPUs (AMD EPYC, Intel Xeon)."]}